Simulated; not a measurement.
{"formula": "La3Cr2N6", "space_group": "I4/mmm", "property": "relaxed structure and formation energy", "method": {"name": "r²SCAN", "program": "dft", "known_error": "On magnetic metals in our tests, it missed measured formation enthalpies by 0.08 eV per atom and volumes by 2% on average. Its competing phases and elements may have used any of our builds. Put on one zero, their energies agreed within 0.13 meV per atom in nine of ten, but about one magnetic run in fifty ended in another state."}, "notes": ["The hull is built from a list of measured and predicted phases of these elements, in the same method. Most of those were relaxed by a learned potential and then loosely by DFT, which in a few left the potential's cell as it was.", "In our tests the cohesive energies of 22 transition metals missed by 0.4 eV per atom on average, and a compound carries its elements' errors in proportion.", "The states at the Fermi level are averaged over about 0.1 eV.", "A label such as La1 counts that element's sites, in the structure's order.", "Our list of phases has no other structure of this formula, so none was compared.", "r²SCAN can give a metal moments that are too large, or that the real one lacks, and can choose the wrong order."], "caution": "Some of these results are doubtful; see the notes after them.", "structure": {"cell": {"a": 3.846, "c": 20.055}, "sites": [["La", "2a", 0, 0, 0], ["La", "4e", 0, 0, 0.1802], ["Cr", "4e", 0, 0, 0.3982], ["N", "4e", 0, 0, 0.3066], ["N", "8g", 0, 0.5, 0.0866]], "relaxed_in": "r²SCAN", "before_relaxation": {"source": "a calculated one from the Materials Project", "space_group": "I4/mmm", "cell": {"a": 3.851, "c": 20.043}, "sites": [["La", "2a", 0, 0, 0], ["La", "4e", 0, 0, 0.1798], ["Cr", "4e", 0, 0, 0.3978], ["N", "4e", 0, 0, 0.3063], ["N", "8g", 0, 0.5, 0.0864]]}}, "values": {"formation_energy_eV_per_atom": -1.194, "energy_above_hull_meV_per_atom": 111, "cohesive_energy_eV_per_atom": 5.51, "band_gap_eV": 0.0, "states_at_fermi_level_per_eV_per_atom": 0.37, "unenhanced_sommerfeld_coefficient_mJ_per_K2_per_mol_of_atoms": 0.87, "density_g_per_cm3": 6.77, "volume_Å3_per_atom": 13.48, "magnetic_order": "antiferromagnetic", "kind_of_order_is_decided_in_this_method": true, "net_moment_μB_per_formula_unit": 0.0, "dimensions_of_bonding": 3, "is_polar": false, "nearest_neighbours_Å": {"Cr–N": 1.84, "La–N": 2.53}, "neighbours": {"La1": "8 N at 2.59 Å, 8 Cr at 3.40 Å and 6 La (2 at 3.61 and 4 at 3.85 Å) [distorted LaN₈ cube]", "La2": "9 N (1 at 2.53, 4 at 2.69 and 4 at 2.73 Å), 4 Cr at 3.14 Å and 9 La (1 at 3.61, 4 at 3.85 and 4 at 3.90 Å)", "Cr": "5 N (1 at 1.84 and 4 at 1.95 Å) and 8 La (4 at 3.14 and 4 at 3.40 Å)", "N1": "1 Cr at 1.84 Å and 5 La (1 at 2.53 and 4 at 2.73 Å)", "N2": "2 Cr at 1.95 Å (162° apart) and 4 La (2 at 2.59 and 2 at 2.69 Å)"}, "shortest_distances_of_other_pairs_Å": {"Cr–Cr": 3.85}, "lowest_mixture_of_other_formulas": [{"formula": "La3CrN5", "space_group": "I4/mcm", "share_of_atoms": 0.818, "formation_energy_eV_per_atom": -1.403, "structure_is_from": "Alexandria"}, {"formula": "CrN", "space_group": "Fm-3m", "share_of_atoms": 0.182, "formation_energy_eV_per_atom": -0.862, "structure_is_from": "the Materials Project"}], "energy_above_that_mixture_meV_per_atom": 111}, "notes_on_the_results": {"notes": ["A learned potential took the relaxation's first steps, and DFT finished it. Its relaxation looked for no distortion of lower symmetry, except any that an order of spins or orbitals brings. A separate calculation of its harmonic phonons, in the same method, gave an imaginary mode. That may mean that the crystal would distort at 0 K, but in a metal or a magnet it can also be only an error of that calculation. These values are for the structure as given.", "Through its 8 N, La1 shares faces with 2 La, edges with 4 La and 8 Cr, and corners with 8 La. Through its 9 N, La2 shares faces with 5 La and 4 Cr, edges with 4 La, and corners with 8 La and 1 Cr. Through its 5 N, Cr shares faces with 4 La, edges with 4 La, and corners with 1 La and 4 Cr (Cr–N–Cr 162°).", "The formation energy is relative to double hcp La, antiferromagnetic bcc Cr and N₂ molecules.", "The relaxed crystal is itself among the listed phases, one from the Materials Project, and the Materials Project or the COD lists a sample in its space group."]}, "run_times": {"relaxation_and_ground_state": ["r²SCAN single point, 15 runs (11 atoms): from 9 s (72 k-points, spin-polarised) to 22 s (256 k-points, spin-polarised, light settings) on 4 vCPUs (AMD EPYC), summing to 3.2 min.", "r²SCAN single point, 14 runs (spin-polarised): from 8 s (11 atoms, 576 k-points, light settings) to 34 s (44 atoms, 144 k-points, light settings) on 16 vCPUs (AMD EPYC), summing to 3.5 min.", "r²SCAN relaxation, 4 runs (spin-polarised): from 13 s (11 atoms, 256 k-points, 8 steps) to 66 s (22 atoms, 144 k-points, 15 steps) on 16 vCPUs (AMD EPYC), summing to 2.2 min.", "r²SCAN single point with band energies (11 atoms, 675 k-points, bands at 157 k-points, spin-polarised): 26 s on 16 vCPUs (AMD EPYC).", "Together these used 1.9 vCPU-hours."]}}